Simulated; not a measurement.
{"formula": "YCuMo2O8", "space_group": "P1", "property": "Bader charges", "method": {"name": "r²SCAN, with Bader's analysis of the density", "program": "our DFT code", "known_error": "In our tests on over 100 crystals, our DFT code's and VASP's mean charges of an element differed by 0.01 e in the median, and by about 0.3 e at most, in perchlorates, where our DFT code's match a calculation with all the electrons."}, "notes": ["Sites are numbered by element in the order of the structure's list, and are given only where an element's atoms differ by 0.05 e or more.", "A Bader charge is not an oxidation state: in a salt it's usually smaller, and in an alloy it also counts how the atoms share the space.", "Our own script averages the atoms' charges, and gives any maximum of the density on a bond between two like atoms of a non-metal or metalloid to those atoms.", "The remaining notes are on the crystal's structure and ground state.", "r²SCAN binds monovalent Cu in oxides too weakly against divalent Cu and the metal, by about 0.1 eV for each Cu atom in our test against measurement. So it makes Cu₂O unstable against CuO and Cu, though the real one is stable.", "r²SCAN puts Cu's and Ag's filled d levels too high, so such a compound's gap is typically 0.8 to 1.5 eV too narrow, and can close."], "values": {"mean_charges_e": {"Y": 2.35, "Cu": 0.91, "Mo": 2.8, "O": -1.11}, "charges_of_unlike_sites_e": {"O1": -1.03, "O2": -1.21, "O3": -1.11, "O4": -1.05, "O5": -1.06, "O6": -1.11, "O7": -1.21, "O8": -1.07}, "mean_basin_volumes_Å3": {"Y": 12.7, "Cu": 13.0, "Mo": 9.0, "O": 13.5}}, "structure": {"cell": {"a": 4.969, "b": 6.018, "c": 6.021, "alpha": 110.29, "beta": 92.6, "gamma": 112.93}, "sites": [["Y", "1a", 0, 0, 0], ["Cu", "1a", 0.4679, 0.9774, 0.4688], ["Mo", "1a", 0.238, 0.4697, 0.6744], ["Mo", "1a", 0.763, 0.5289, 0.328], ["O", "1a", -0.0016, 0.2527, 0.7883], ["O", "1a", 0.0394, 0.6957, 0.6719], ["O", "1a", 0.4473, 0.29, 0.5214], ["O", "1a", 0.4948, 0.2705, 0.0695], ["O", "1a", 0.5108, 0.7287, 0.9318], ["O", "1a", 0.5558, 0.7111, 0.4777], ["O", "1a", 0.9619, 0.3027, 0.3321], ["O", "1a", 1.0157, 0.7519, 0.2206]], "relaxed_in": "r²SCAN", "starting_structure": "a calculated one from the Alexandria database"}, "ground_state": {"method": "r²SCAN", "program": "our DFT code", "energy_above_hull_meV_per_atom": 29, "magnetic_order": "none"}, "notes_on_the_results": {"notes": ["The remaining notes are on the crystal's structure and ground state.", "Another structure of this formula, in space group Pbca, lies 26 meV per atom below the crystal."]}, "run_times": {"this_property": ["Our DFT code, r²SCAN single point with Bader charges (12 atoms, 252 k-points): 20 s on 16 vCPUs (AMD EPYC)."]}}